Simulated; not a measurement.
{"formula": "WMoS4", "space_group": "P-6m2", "property": "point defect", "of": {"defect": "Er on W's site"}, "method": {"name": "HSE06 supercell at one k-point, with the atoms held where r²SCAN+rVV10 left them after a search in PBEsol, and corrected for its size, with the 4f electrons of Er held in the core, as many as Er³⁺ has", "program": "VASP 6.6.1, with our DFT code for the band gap and the permittivities, and pydefect 0.10.1 for the correction", "known_error": "This sort of defect wasn't checked systematically, but donors' levels deeper than 0.1 eV were 0.3 eV from measured ones on average, and anion vacancies' 0.5 eV; any level at which the 4f shell of Er gains or loses an electron is missing, and so is any charge that needs one."}, "notes": ["Charges from +1 to −1 were calculated, in a supercell of 54 atoms whose images lie 9.5 Å apart. There, at one mean-value k-point, away from Γ, VASP relaxed nine defect structures with PBEsol, and then, with r²SCAN+rVV10, the best at each charge that the defect held. A relaxation stops, often at its first step in the second functional, once it is predicted to gain under 4 meV more in the first or 8 meV in the second, and that gain is counted. One that runs out of steps may have up to 50 meV left. The size correction (after Kumagai and Oba) uses a static permittivity of 5.6 to 14.1 by axis."], "caution": "Some of these results are doubtful; see the notes after them.", "structure": {"cell": {"a": 3.171, "c": 12.464}, "sites": [["W", "1a", 0, 0, 0], ["Mo", "1d", "1/3", "2/3", 0.5], ["S", "2g", 0, 0, 0.3751], ["S", "2h", "1/3", "2/3", 0.1253]], "relaxed_in": "r²SCAN+rVV10", "starting_structure": "a calculated one from the Alexandria database"}, "values": {"stable_charges": null, "transition_levels": null}, "ground_state": {"method": "r²SCAN+rVV10", "program": "our DFT code", "energy_above_hull_meV_per_atom": 0, "magnetic_order": "none"}, "notes_on_the_results": {"notes": ["VASP then ran HSE06 on three of the defect's structures and on the perfect cell, with the atoms held. Those are the states that were stable in r²SCAN or might become so, and the hybrid hasn't tested any other charge. The valence-band top is the perfect cell's highest level, moved by r²SCAN's step from its k-point to the true top, and the gap of 1.4 eV is HSE06's by our DFT code. These values leave out spin–orbit coupling, which narrows the ground state's gap by 0.02 eV.", "Its levels in HSE06 aren't settled, since not every run finished soundly.", "Counting from the valence-band top, the study from r²SCAN+rVV10's energies, in the same gap, has (0/−1) shallow, about 0.09 eV from the valence-band top by a hydrogen-like model.", "These further numbers aren't settled. By HSE06's own states, at 0 and −1, (0/−1) lies 0.22 eV above the valence-band top.", "The remaining notes are on the crystal's structure and ground state.", "The crystal's relaxation began in space group P3m1 with 6 atoms in the primitive cell, and ended within 0.03 Å of the higher symmetry of space group P-6m2.", "At its size, the gap in r²SCAN+rVV10 is typically 20 to 40% too narrow, by our tests, and can be under half the real one."]}, "run_times": {"this_property": ["Our DFT code, r²SCAN single point, 2 runs (6 atoms): 5 s (98 k-points) and 8 s (432 k-points) on 4 vCPUs (AMD EPYC).", "Our DFT code, r²SCAN single point with band energies, 3 runs (6 atoms, 225 k-points): from 5 s (bands at 17 k-points) to 13 s (bands at 179 k-points) on 4 vCPUs (AMD EPYC), summing to 24 s.", "Our DFT code, HSE06 single point with band energies (6 atoms, 225 k-points, bands at 1 k-point): 37 s on 16 vCPUs (AMD EPYC).", "Our DFT code, HSE06 single point (6 atoms, 225 k-points): 27 s on 16 vCPUs (AMD EPYC).", "Our DFT code, r²SCAN DFPT Γ-point phonons, permittivity and Born charges with their ground state (6 atoms, 225 k-points, 4,704-point non-uniform k-mesh for the field's response in a reduced basis): 7.6 min on 16 vCPUs (AMD EPYC).", "pydefect, finite-size charge corrections, 9 runs: 2 to 5 s each on 4 vCPUs (AMD EPYC), summing to 31 s.", "Its runs, timed or not, include those on the perfect crystal, and the semilocal search for the defect's structures."]}}